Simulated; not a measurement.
{"formula": "Sr2ZnRuO6", "space_group": "I4/m", "property": "magnetic moments under pressure", "method": {"name": "r²SCAN, from cells of slightly less and more volume with the shape and atoms relaxed, at 0 K", "program": "dft", "known_error": "In our tests of r²SCAN on three strongly magnetic metals, the net moment's fall with pressure was within 12% of the measured one in two of them, but three times too small in YFe₂, and in 29 crystals whose d ln m/d ln V was 1 or more, another meta-GGA found no magnetic order in half, and typically differed by a factor of two in the rest."}, "notes": ["The remaining notes are on the crystal's structure and ground state.", "Without a U, r²SCAN can turn an insulating oxide or halide with moments into a metal.", "r²SCAN can give a metal moments that are too large, or that the real one lacks, and can choose the wrong order."], "caution": "Some of these results are doubtful; see the notes after them.", "values": {"log_moment_slope_with_log_volume": 0.05, "hydrostatic_bulk_modulus_GPa": 149}, "structure": {"cell": {"a": 5.52, "c": 8.015}, "sites": [["Sr", "4d", 0, 0.5, 0.25], ["Zn", "2a", 0, 0, 0], ["Ru", "2b", 0, 0, 0.5], ["O", "4e", 0, 0, 0.2596], ["O", "8h", 0.219, 0.2988, 0]], "relaxed_in": "r²SCAN", "starting_structure": "a calculated one from the Open Quantum Materials Database"}, "ground_state": {"method": "r²SCAN", "program": "dft", "energy_above_hull_meV_per_atom": 10, "magnetic_order": "ferromagnetic"}, "notes_on_the_results": {"notes": ["With 2% less and more volume (steps of 0.02 in ln V), and the shape and atoms relaxed, in the same magnetic order, the pressure changes by +3.11 and −2.84 GPa, which is a bulk modulus of 149 GPa. Each 1% of volume changes a by 0.37% and c by 0.27%.", "The integral of the spin density's size, which is 0.21 μB per atom, changes by −0.10% when squeezed and by +0.10% when stretched, so d ln m/d ln V is 0.05. The net moment doesn't change.", "Its elastic constants didn't settle whether the structure is mechanically stable, and these results are for it with its symmetry kept.", "The remaining notes are on the crystal's structure and ground state.", "The Ru ions lie on a symmetry axis and, by a rough count from the net moment, may have their d level partly filled. Uniform strains that split it led to no clearly lower state, but no run started from a Jahn–Teller distortion that alternates from ion to ion. So r²SCAN could have missed a gap that needs such a distortion, or an order of the orbitals or charges.", "The ground state leaves out spin–orbit coupling, which is strong on Ru, and can change or remove the moments, and with them the order and any gap."]}, "run_times": {"this_property": ["r²SCAN relaxation in a fixed cell, 5 runs (10 atoms, 9×9×9 k-mesh, spin-polarised): from 12 s (1 step) to 24 s (4 steps) on 16 vCPUs (AMD EPYC), summing to 87 s."]}}